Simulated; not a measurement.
{"formula": "Cs2HgCl4", "space_group": "Pnma", "property": "relaxed structure and ground state", "method": {"name": "LAK", "program": "VASP 6.6.1", "in_general": "The crystal is relaxed with density functional theory in VASP, a plane-wave PAW code, using LAK, a meta-GGA functional, with spin. DFT starts from a learned potential's guess (PET-MAD or PET-OMat) where that lies near the starting structure, and from the starting structure too where the guess goes far. A few collinear magnetic orders are tried wherever a moment survives, and the relaxation keeps the starting symmetry unless such an order lowers it. All this is at 0 K, for perfectly ordered crystals, without zero-point energy, spin–orbit coupling, a Hubbard U or long-range dispersion forces. VASP gives the energies, forces and stresses, and our own optimiser moves the atoms and the cell, with the stress corrected for the finite cutoff."}, "values": {"volume_Å3_per_atom": 35.8, "density_g_per_cm3": 4.03, "formation_energy_eV_per_atom": -1.704, "band_gap_eV": 3.35, "least_direct_gap_eV": 3.35, "magnetic_order": "none"}, "structure": {"cell": {"a": 9.964, "b": 7.511, "c": 13.394}, "sites": [["Cs", "4c", 0.0189, 0.25, 0.1743], ["Cs", "4c", 0.3836, 0.25, 0.9192], ["Hg", "4c", 0.2881, 0.25, 0.5774], ["Cl", "4c", 0.0374, 0.25, 0.9062], ["Cl", "4c", 0.18, 0.25, 0.4029], ["Cl", "8d", 0.172, 0.518, 0.6533]], "relaxed_in": "LAK", "starting_structure": "a calculated one from the Materials Project", "before_relaxation": {"space_group": "Pnma", "cell": {"a": 9.948, "b": 7.573, "c": 13.672}, "sites": [["Cs", "4c", 0.0157, 0.25, 0.1773], ["Cs", "4c", 0.3851, 0.25, 0.9252], ["Hg", "4c", 0.2881, 0.25, 0.5756], ["Cl", "4c", 0.0354, 0.25, 0.9144], ["Cl", "4c", 0.1788, 0.25, 0.4069], ["Cl", "8d", 0.1754, 0.5139, 0.6519]]}}, "notes_on_the_results": {"notes": ["Relaxed Cs₂HgCl₄: space group Pnma, 28 atoms in the primitive cell, 35.80 Å³ per atom, 4.03 g/cm³", "Neighbours: Cs1 has 9 Cl at 3.46 to 3.95 Å. Cs2 has 8 Cl at 3.45 to 3.81 Å. Hg has 4 Cl (1 at 2.49, 2 at 2.53 and 1 at 2.57 Å) [HgCl₄ tetrahedron, angles 100 to 120°]. Cl1 has 1 Hg at 2.49 Å and 4 Cs (1 at 3.45, 1 at 3.60 and 2 at 3.95 Å). Cl2 has 1 Hg at 2.57 Å and 5 Cs at 3.46 to 3.81 Å. Cl3 has 1 Hg at 2.53 Å and 4 Cs at 3.46 to 3.64 Å.", "Formation energy: −1.704 eV per atom, from bcc Cs (space group Im-3m), fcc Hg (space group Fm-3m, not its usual form) and Cl₂ molecules.", "Magnetism: no moments survive from a start with parallel spins.", "Band gap (LAK): 3.35 eV, direct, at Γ."]}, "run_times": {"this_calculation": ["The learned potential PET-MAD, first guess at the structure, which DFT may not use (28 atoms): 12 s on 4 vCPUs (AMD EPYC).", "VASP, LAK single point (28 atoms, 8 k-points, spin-polarised, light settings): 4.8 min on 16 vCPUs (AMD EPYC).", "The learned potential PET-OMat, finite-difference Hessian to precondition DFT's relaxation, 2 runs (28 atoms): 11 to 12 s each on 4 vCPUs (AMD EPYC).", "VASP, LAK relaxation, 2 runs (28 atoms): 18 min (24 k-points, 3 steps) and 31 min (8 k-points, 10 steps) on 16 vCPUs.", "VASP, LAK single point with band energies (28 atoms, 12 k-points, bands at 32 k-points): 18 min on 16 vCPUs (AMD EPYC).", "Together these used 19 vCPU-hours."]}}